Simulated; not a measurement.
{"formula": "Pb2Sn3Se6", "space_group": "C2/m", "property": "optical response and colour of a metal", "method": {"name": "r²SCAN+rVV10", "program": "dft", "known_error": "In our tests on 21 metals, its reflectance near 633 nm missed the measured one by 4 percentage points in the median, but by 19 to 28 in copper, TiN and AuAl₂, and in an earlier test by 38 in VN."}, "notes": ["The spectrum is that of independent particles, without local fields or spin–orbit coupling. The free electrons' damping isn't calculated, but taken as 0.1 eV. The transitions between bands are smeared by 0.1 eV, and their lifetimes, which would smooth peaks and dips, are left out.", "A reflectance is a flat surface's at normal incidence, and the colour is that of its mirror reflection in daylight. They and ε are means over polarisations. The film is free-standing and has that mean ε, and the sunlight is AM1.5G. The sphere is far smaller than the wavelength, and a value for a range is a mean over photon energy."], "caution": "Some of these results are doubtful; see the notes after them.", "values": {"unscreened_plasma_energy_of_free_electrons_eV": null, "polarisation_of_plasmon_and_onset": "none, as they are those of the mean ε", "lowest_plasmon_eV": null, "interband_onset_eV": null, "reflectance_percent": {"450 nm": 47, "550 nm": 46, "633 nm": 43, "650 nm": 43}, "permittivity_at_633_nm": {"ε1": 18, "ε2": 12}, "interband_ε2": {"0.5 eV": 12, "0.75 eV": 10, "1 eV": 10, "1.25 eV": 7.3, "1.5 eV": 7.4, "2 eV": 13, "3 eV": 20, "5 eV": 7.0}, "colour_CIELAB": {"L*": 73, "a*": -1, "b*": -1, "C*": 2}, "sunlight_absorbed_by_an_opaque_piece_percent": 57, "daylight_through_a_10_nm_film_percent": 24, "width_of_hyperbolic_range_eV": 0.0, "absorption_of_a_small_sphere_in_water_um2_per_um3": {"400 to 700 nm": 7.8, "700 to 1350 nm": 3.0}, "mean_interband_ε2_from_800_to_2500_nm": 9.1}, "structure": {"cell": {"a": 7.392, "b": 12.158, "c": 7.453, "beta": 107.66}, "sites": [["Pb", "4g", 0, 0.1684, 0], ["Sn", "2c", 0, 0, 0.5], ["Sn", "4h", 0, 0.3302, 0.5], ["Se", "4i", 0.2171, 0, 0.2531], ["Se", "8j", 0.2254, 0.1587, 0.7213]], "relaxed_in": "r²SCAN+rVV10", "starting_structure": "a calculated one from the Alexandria database"}, "ground_state": {"method": "r²SCAN+rVV10", "program": "dft", "energy_above_hull_meV_per_atom": 68, "magnetic_order": "none"}, "notes_on_the_results": {"notes": ["In this method it is a semimetal, whose few free carriers depend on how the Fermi level is smeared. Their plasma energy comes out about 0.9 eV (1.0 at 15° from a, 0.9 along b and 0.8 at 33° from c), which is too rough to count as a value, and the plasmon gets none either.", "Up to 8 eV, the mean ε₂ of the transitions between bands has a local peak of 20 at 3.0 eV. It is already over 1 at 0.3 eV, the lowest energy that is looked at, so no onset is given.", "At 633 nm, depending on the polarisation, the reflectance runs from 40 to 48%, a contrast of 9 points by the unrounded values.", "The absorption of a small sphere of it in water has no strong, clear peak between 0.5 and 5 eV, but rises to 75 μm² per μm³ by 5 eV. The sphere's plasmon needs ε₁ near −3.5 and a small ε₂.", "From 3.30 eV to 3.66 eV, ε₁ is negative for one polarisation and positive for another. But to count as hyperbolic it has to be larger in size than ε₂ in both, and no such range is 0.05 eV wide. Within that stretch it comes nearest at 3.48 eV, where ε is −2.4 + 18i at 27° from c and 2.5 + 19i along b.", "The remaining notes are on the crystal's structure and ground state.", "The ground state's bands, in r²SCAN+rVV10, touch or overlap only slightly, and that functional can close a real gap."]}, "run_times": {"this_property": ["r²SCAN+rVV10 single point with independent-particle optics (11 atoms, 192 k-points, 96-point k-mesh for the optics, 171 bands, k·p interpolation between the k-points): 33 s on 16 vCPUs (AMD EPYC)."]}}